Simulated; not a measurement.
{"formula": "Sm2HfS5", "space_group": "Pnma", "property": "relaxed structure and formation energy", "method": {"name": "r²SCAN", "program": "our DFT code", "known_error": "On compounds of trivalent lanthanides with 4f in the core in our tests, it missed measured volumes by 1.5% and five formation enthalpies by 0.1 eV per atom on average. Its competing phases and elements may have used one too. Put on one zero, their energies agreed within 0.13 meV per atom in nine of ten, but about one magnetic run in fifty ended in another state."}, "notes": ["A learned potential took the relaxation's first steps, and DFT finished it. No distortion of lower symmetry was looked for, except any that an order of spins or orbitals brings, so the crystal may be unstable against one.", "The values with spin–orbit coupling rest on a further run, with no atom moved. All the others leave it out.", "The hull is built from a list of measured and predicted phases of these elements, in the same method. Most of those were relaxed by a learned potential and then loosely by DFT, which in a few left the potential's cell as it was.", "A label such as S1 counts that element's sites, in the structure's order.", "Our list of phases has no other structure of this formula, so none was compared.", "Sm is calculated as trivalent, with its 4f electrons held in the core, so their moment and levels are left out. Its PAW file is pslibrary's, regenerated with an added f projector that was set by agreement with VASP.", "Holding 4f in the core leaves false steps in formation energy from one lanthanide to the next. The energy above the hull mostly cancels these steps. A frozen 4f shell overstates the lanthanides' contraction. In our r²SCAN tests against measured cells, insulators' volumes were typically 2% too large with Pr or Nd and 1 to 2% too small with Dy to Tm, against 0.5% too large with Y, La or Lu. Sm's empty 4f level may really lie below the conduction band, and narrow the gap.", "The gap in r²SCAN is typically 20 to 30% too narrow, by our tests.", "Its values with spin–orbit coupling are our DFT code's without it, plus the changes that VASP finds in r²SCAN, since our DFT code can't add it with our PAW files that hold 4f electrons in the core."], "values": {"formation_energy_eV_per_atom": -2.199, "energy_above_hull_meV_per_atom": 0, "band_gap_eV": 1.39, "gap_is_direct": true, "least_direct_gap_eV": 1.39, "density_g_per_cm3": 6.35, "volume_Å3_per_atom": 20.92, "magnetic_order_without_4f_moments": "none", "formation_energy_with_spin_orbit_eV_per_atom": -2.19, "band_gap_with_spin_orbit_eV": 1.36, "least_direct_gap_with_spin_orbit_eV": 1.36, "dimensions_of_bonding": 3, "is_polar": false, "nearest_neighbours_Å": {"Hf–S": 2.53, "Sm–S": 2.86}, "neighbours": {"Sm": "8 S at 2.86 to 3.01 Å [1 more S at 3.82 Å]", "Hf": "7 S at 2.53 to 2.72 Å", "S1": "1 Hf at 2.59 Å and 4 Sm (2 at 2.86 and 2 at 2.90 Å)", "S2": "1 Hf at 2.66 Å and 4 Sm (2 at 2.90 and 2 at 3.01 Å)", "S3": "1 Hf at 2.72 Å and 4 Sm (2 at 2.88 and 2 at 2.89 Å)", "S4": "2 Hf at 2.53 and 2.66 Å and 2 Sm at 2.89 and 2.91 Å"}, "shortest_distances_of_other_pairs_Å": {"Sm–Sm": 3.91}, "lowest_mixture_of_other_formulas": [{"formula": "Sm2S3", "space_group": "Pnma", "share_of_atoms": 0.625, "formation_energy_eV_per_atom": -2.403, "structure_is_from": "the Materials Project"}, {"formula": "HfS2", "space_group": "P-3m1", "share_of_atoms": 0.375, "formation_energy_eV_per_atom": -1.804, "structure_is_from": "the Materials Project"}], "energy_above_that_mixture_meV_per_atom": -20}, "measured": ["Measured: density 6.45 g/cm³ (orthorhombic)."], "structure": {"cell": {"a": 11.586, "b": 7.88, "c": 7.331}, "sites": [["Sm", "8d", 0.177, 0.0017, 0.0301], ["Hf", "4c", 0.4935, 0.25, 0.0735], ["S", "4c", 0.206, 0.25, 0.318], ["S", "4c", 0.3175, 0.25, 0.8396], ["S", "4c", 0.4956, 0.25, 0.444], ["S", "8d", 0.0881, 0.0352, 0.6631]], "relaxed_in": "r²SCAN", "before_relaxation": {"source": "a calculated one from the Materials Project", "space_group": "Pnma", "cell": {"a": 11.561, "b": 7.886, "c": 7.328}, "sites": [["Sm", "8d", 0.1769, 0.0016, 0.0313], ["Hf", "4c", 0.4934, 0.25, 0.0739], ["S", "4c", 0.2058, 0.25, 0.3193], ["S", "4c", 0.3171, 0.25, 0.8417], ["S", "4c", 0.4954, 0.25, 0.4438], ["S", "8d", 0.087, 0.0353, 0.6638]]}}, "notes_on_the_results": {"notes": ["Through its 8 S, Sm shares faces with 4 Sm, edges with 1 Sm and 4 Hf, and corners with 6 Sm and 2 Hf. Through its 7 S, Hf shares edges with 8 Sm and 2 Hf, and corners with 4 Sm.", "The formation energy is relative to rhombohedral Sm, hcp Hf and orthorhombic S₈.", "The relaxed crystal is itself among the listed phases, one from the Materials Project, and the Materials Project or the COD lists a sample in its space group.", "No moments survive from a start with parallel spins.", "The band gap is direct, at Γ.", "In VASP's r²SCAN, the gap with spin–orbit coupling is 1.36 eV, against 1.39 eV without it."]}, "run_times": {"relaxation_and_ground_state": ["The learned potential PET-OMat, first guess at the structure, which DFT may not use (32 atoms): 12 s on 4 vCPUs (AMD EPYC).", "Our DFT code, r²SCAN single point, 2 runs (32 atoms): 17 s (18 k-points, spin-polarised) and 19 s (72 k-points) on 16 vCPUs (AMD EPYC).", "Our DFT code, r²SCAN relaxation (32 atoms, 18 k-points, 6 steps): 19 s on 16 vCPUs (AMD EPYC).", "Our DFT code, r²SCAN single point with band energies (32 atoms, 18 k-points, bands at 54 k-points): 26 s on 16 vCPUs (AMD EPYC).", "Our DFT code, r²SCAN single point with band energies (32 atoms, 18 k-points, bands at 4 k-points): 31 s on 4 vCPUs (AMD EPYC)."]}}